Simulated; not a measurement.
{"formula": "Pd4AgSe", "space_group": "P2_1/m", "property": "plasma frequency and Fermi velocity", "method": {"name": "r²SCAN", "program": "The DFT code and BoltzTraP2 26.3.1", "known_error": "In our tests on 28 metals, its plasma frequencies missed the measured ones by 13% in the median and were mostly too high, most of all in the magnets Fe and FeSn, at 1.7 and 2.6 times the measured."}, "notes": ["BoltzTraP2 interpolated the bands from 5952 irreducible k-points. The sums over the Fermi surface are at 300 K, without spin–orbit coupling. The plasma frequency is Drude's, unscreened. All electrons are taken to have one mean free path λ, which isn't calculated. Correlations that make electrons heavier are left out."], "structure": {"cell": {"a": 4.862, "b": 5.709, "c": 7.222, "beta": 92.24}, "sites": [["Pd", "2a", 0, 0, 0], ["Pd", "2e", 0.1953, 0.25, 0.6828], ["Pd", "4f", 0.2951, 0.0079, 0.3616], ["Ag", "2e", 0.8007, 0.25, 0.3155], ["Se", "2e", 0.6048, 0.25, 0.8933]], "relaxed_in": "r²SCAN", "starting_structure": "a calculated one from the Alexandria database"}, "values": {"plasma_frequency_eV": 3.02, "rms_fermi_velocity_1e5_m_per_s": 2.81, "resistivity_times_mean_free_path_1e-16_ohm_m2": 17.0, "lowest_plasma_frequency_eV": 2.25, "highest_plasma_frequency_eV": 3.41, "resistivity_times_mean_free_path_along_best_axis_1e-16_ohm_m2": 14.1, "resistivity_times_mean_free_path_along_worst_axis_1e-16_ohm_m2": 26.3}, "ground_state": {"method": "r²SCAN", "program": "dft", "energy_above_hull_meV_per_atom": 47, "magnetic_order": "none"}, "notes_on_the_results": {"notes": ["The plasma frequency is 3.41 eV along b, 3.26 at 4° from the normal to the bc plane and 2.25 at 4° from c, with a root mean square of 3.02. On their own k-mesh, these sums have 0.74 states per eV and atom at the Fermi level.", "The resistivity times λ is 14.1 × 10⁻¹⁶ Ω m² along b, 14.6 normal to the bc plane and 26.3 along c, with a harmonic mean of 17.0."]}, "run_times": {"this_property": ["r²SCAN single point with band energies, 18 runs (12 atoms, 240 k-points): from 21 s (bands at 744 k-points) to 80 s (bands at 703 k-points) on 16 vCPUs, summing to 14 min.", "BoltzTraP2, band interpolation and Boltzmann transport, 4 runs (12 atoms): from 3 s (7 bands, 123 irreducible k-points) to 21 s (8 bands, 2,108 irreducible k-points) on 4 vCPUs (AMD EPYC), summing to 34 s.", "BoltzTraP2, band interpolation and Boltzmann transport (12 atoms, 8 bands, 5,952 irreducible k-points): 84 s on 32 vCPUs (AMD EPYC).", "Together these used 4.5 vCPU-hours."]}}